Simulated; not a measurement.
{"formula": "Ag3(AsF6)I2", "space_group": "C2/m", "property": "electric field gradients and quadrupole couplings", "method": {"name": "r²SCAN+rVV10", "program": "dft", "known_error": "In our tests on 74 crystals, 83 quadrupole couplings of various elements lay typically 10% from the measured ones, and within 25% four times in five, though small ones can be far off."}, "notes": ["The gradients are for atoms at rest. Vzz is the tensor's principal value of largest size. A coupling is the size of eQVzz/h, for the isotope's tabulated quadrupole moment Q (Stone, IAEA, INDC(NDS)-0833, 2021). A site's number counts its element's sites in the structure's order.", "Spin–orbit coupling is left out, which can move the gradients at and beside I. In our tests it moved some heavy elements' by next to nothing, and Bi's in Bi₂Se₃ by over half.", "The remaining notes are on the crystal's structure and ground state.", "r²SCAN+rVV10 puts Cu's and Ag's filled d levels too high, so such a compound's gap is typically 1 to 2 eV too narrow, and can close."], "caution": "Some of these results are doubtful; see the notes after them.", "values": {"sites": {"Ag1": {"Vzz_1e21_V_per_m2": -13.8, "asymmetry": 0.44}, "Ag2": {"Vzz_1e21_V_per_m2": -12.5, "asymmetry": 0.08}, "As": {"Vzz_1e21_V_per_m2": -0.73, "asymmetry": 0.89, "isotope": "75As", "quadrupole_coupling_size_MHz": 5.51, "highest_NQR_line_MHz": 3.09}, "I": {"Vzz_1e21_V_per_m2": 20.9, "asymmetry": 0.16, "Vzz_axis": "at 42° to its shortest bond (to Ag)", "isotope": "127I", "quadrupole_coupling_size_MHz": 347, "highest_NQR_line_MHz": 104}, "F1": {"Vzz_1e21_V_per_m2": 19.2, "asymmetry": 0.0}, "F2": {"Vzz_1e21_V_per_m2": 19.4, "asymmetry": 0.08}}}, "structure": {"cell": {"a": 13.788, "b": 7.182, "c": 4.653, "beta": 91.01}, "sites": [["Ag", "2a", 0, 0, 0], ["Ag", "4f", 0.25, 0.25, 0.5], ["As", "2d", 0, 0.5, 0.5], ["I", "4i", 0.1911, 0, 0.0973], ["F", "4i", 0.3991, 0, 0.7198], ["F", "8j", 0.0548, 0.3272, 0.7109]], "relaxed_in": "r²SCAN+rVV10", "starting_structure": "a calculated one from the Alexandria database"}, "ground_state": {"method": "r²SCAN+rVV10", "program": "dft", "energy_above_hull_meV_per_atom": 0, "magnetic_order": "none"}, "notes_on_the_results": {"notes": ["By Löwdin's projections, I's p orbital along the axis of Vzz holds 1.71 electrons, and the two across it 1.82 each on average. These counts move charge from anions to cations, so they compare only between sites with like neighbours, and to about 0.03 electron. In our tests an imbalance of under 0.2 electron followed the gradient poorly.", "Where the asymmetry is near 1, Vzz's sign and axis say little."]}, "run_times": {"this_property": ["r²SCAN+rVV10 single point with electric field gradients (12 atoms, 192 k-points): 7 s on 16 vCPUs (AMD EPYC).", "r²SCAN+rVV10 single point (12 atoms, 192 k-points): 17 s on 16 vCPUs (Intel Xeon).", "Together these used 6.4 vCPU-minutes."]}}